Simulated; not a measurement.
{"formula": "Sr3Pt4Sb4", "space_group": "Immm", "property": "electric field gradients and quadrupole couplings", "method": {"name": "r²SCAN+rVV10", "program": "dft", "known_error": "These runs use's own PAW data, which differ from the ground state's."}, "notes": ["The gradients are for atoms at rest. Vzz is the tensor's principal value of largest size. A coupling is the size of eQVzz/h, for the isotope's tabulated quadrupole moment Q (Stone, IAEA, INDC(NDS)-0833, 2021). A site's number counts its element's sites in the structure's order.", "Spin–orbit coupling is left out, which can move the gradients at and beside Pt and Sb. In our tests it moved some heavy elements' by next to nothing, and Bi's in Bi₂Se₃ by over half."], "structure": {"cell": {"a": 4.667, "b": 4.672, "c": 25.662}, "sites": [["Sr", "2a", 0, 0, 0], ["Sr", "4j", 0.5, 0, 0.3566], ["Pt", "4i", 0, 0, 0.4475], ["Pt", "4j", 0.5, 0, 0.1989], ["Sb", "4i", 0, 0, 0.25], ["Sb", "4j", 0.5, 0, 0.0957]], "relaxed_in": "r²SCAN+rVV10", "starting_structure": "a calculated one from the Alexandria database"}, "values": {"sites": {"Sr1": {"Vzz_1e21_V_per_m2": 4.29, "asymmetry": 0.44, "isotope": "87Sr", "quadrupole_coupling_size_MHz": 31.7, "highest_NQR_line_MHz": 5.19}, "Sr2": {"Vzz_1e21_V_per_m2": -2.24, "asymmetry": 0.2, "isotope": "87Sr", "quadrupole_coupling_size_MHz": 16.5, "highest_NQR_line_MHz": 2.74}, "Pt1": {"Vzz_1e21_V_per_m2": -22.4, "asymmetry": 0.71, "Vzz_axis": "along b"}, "Pt2": {"Vzz_1e21_V_per_m2": -6.77, "asymmetry": 0.15, "Vzz_axis": "along c (towards a neighbouring Sb)"}, "Sb1": {"Vzz_1e21_V_per_m2": -18.3, "asymmetry": 0.01, "isotope": "121Sb", "quadrupole_coupling_size_MHz": 241, "highest_NQR_line_MHz": 72.3}, "Sb2": {"Vzz_1e21_V_per_m2": -9.53, "asymmetry": 0.19, "isotope": "121Sb", "quadrupole_coupling_size_MHz": 125, "highest_NQR_line_MHz": 37.3}}}, "ground_state": {"method": "r²SCAN+rVV10", "program": "dft", "energy_above_hull_meV_per_atom": 67, "magnetic_order": "none"}, "notes_on_the_results": {"notes": ["By Löwdin's projections in the DFT code, Pt1's d orbitals hold 9.19 electrons, and dxy + dx²−y² − (dxz + dyz)/2 − dz² is +0.16, with z along the axis of Vzz; Pt2's d orbitals hold 9.08 electrons, and dxy + dx²−y² − (dxz + dyz)/2 − dz² is −0.05, with z along the axis of Vzz. These counts move charge from anions to cations, so they compare only between sites with like neighbours, and to about 0.03 electron. A positive imbalance makes Vzz more positive, but uneven p orbitals, which aren't counted, often outweigh it.", "The gradient at Pt1 and Pt2 is what is left of large parts that cancel.", "At Sr1, Sr2, Sb1 and Sb2, a coarser mesh of k-points may change the gradient by up to a quarter, or by 0.04 × 10²¹ V/m² where it is small.", "We haven't compared a gradient at Pt1 and Pt2 with measurement, so the known error doesn't cover it."]}, "run_times": {"this_property": ["r²SCAN+rVV10 single point with electric field gradients (11 atoms, 675 k-points): 3.1 min on 4 vCPUs (Intel Xeon).", "r²SCAN+rVV10 single point with electric field gradients on a coarser k-mesh as a check (11 atoms, 324 k-points): 38 s on 4 vCPUs (Intel Xeon).", "r²SCAN+rVV10 single point (11 atoms, 324 k-points): 30 s on 16 vCPUs (Intel Xeon).", "Together these used 23 vCPU-minutes."]}}